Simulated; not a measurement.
{"formula": "Zn3Co3(AsO4)4", "space_group": "P2_1/c", "property": "electric field gradients and quadrupole couplings", "method": {"name": "r²SCAN+U (U = 2.3 eV on Co)", "program": "dft", "known_error": "In our tests on 74 crystals, none a known magnet or with a U, 83 quadrupole couplings lay typically 10% from the measured ones, but small ones can be far off, and in four salts with nearly degenerate d orbitals Fe's Mössbauer splittings were mostly 1.6 to 3 times too large."}, "notes": ["The gradients are for atoms at rest. Vzz is the tensor's principal value of largest size. A coupling is the size of eQVzz/h, for the isotope's tabulated quadrupole moment Q (Stone, IAEA, INDC(NDS)-0833, 2021). A site's number counts its element's sites in the structure's order.", "The gradients are those of the magnetic state, whose order, uneven filling of the orbitals or slight distortion can give a site a gradient or an asymmetry that the structure's symmetry forbids. Where it makes a site's atoms differ, the largest is given. An NQR line leaves out the hyperfine field of that order, which would split it.", "The remaining notes are on the crystal's structure and ground state.", "In our tests on oxides, the gap in r²SCAN with a U missed measured ones by 0.5 eV on average, and was about as often too wide as too narrow.", "r²SCAN+U can choose the wrong magnetic order, or give one to a crystal that really has none."], "caution": "Some of these results are doubtful; see the notes after them.", "structure": {"cell": {"a": 8.401, "b": 5.209, "c": 15.549, "beta": 109.73}, "sites": [["Zn", "2a", 0, 0, 0], ["Zn", "4e", 0.2755, 0.0784, 0.2741], ["Co", "2d", 0.5, 0, 0.5], ["Co", "4e", 0.2246, 0.534, 0.3795], ["As", "4e", 0.0376, -0.0058, 0.6454], ["As", "4e", 0.4189, 0.53, 0.6062], ["O", "4e", 0.0066, 0.6737, 0.6256], ["O", "4e", 0.0934, 0.1712, 0.5715], ["O", "4e", 0.1487, 0.598, 0.8436], ["O", "4e", 0.1895, 0.0632, 0.7483], ["O", "4e", 0.2503, 0.5932, 0.5124], ["O", "4e", 0.3887, 0.5855, 0.704], ["O", "4e", 0.426, 0.2498, 0.8967], ["O", "4e", 0.4755, 0.7599, 0.9024]], "relaxed_in": "r²SCAN+U (U = 2.3 eV on Co)", "starting_structure": "a calculated one from the Materials Project"}, "values": {"sites": {"Zn1": {"Vzz_1e21_V_per_m2": -2.43, "asymmetry": 0.11, "isotope": "67Zn", "quadrupole_coupling_size_MHz": 7.17, "highest_NQR_line_MHz": 2.15}, "Zn2": {"Vzz_1e21_V_per_m2": 6.95, "asymmetry": 0.96, "isotope": "67Zn", "quadrupole_coupling_size_MHz": 20.5, "highest_NQR_line_MHz": 5.45}, "Co1": {"Vzz_1e21_V_per_m2": 5.84, "asymmetry": 0.99, "isotope": "59Co", "quadrupole_coupling_size_MHz": 59.3, "highest_NQR_line_MHz": 11.4}, "Co2": {"Vzz_1e21_V_per_m2": 8.86, "asymmetry": 0.1, "isotope": "59Co", "quadrupole_coupling_size_MHz": 90.0, "highest_NQR_line_MHz": 19.3}, "As1": {"Vzz_1e21_V_per_m2": -7.38, "asymmetry": 0.79, "Vzz_axis": "at 17° to its shortest bond (to O)", "isotope": "75As", "quadrupole_coupling_size_MHz": 55.5, "highest_NQR_line_MHz": 30.5}, "As2": {"Vzz_1e21_V_per_m2": 8.18, "asymmetry": 0.72, "Vzz_axis": "at 85° to its shortest bond (to O)", "isotope": "75As", "quadrupole_coupling_size_MHz": 61.5, "highest_NQR_line_MHz": 33.3}, "O1": {"Vzz_1e21_V_per_m2": 13.8, "asymmetry": 0.16, "isotope": "17O", "quadrupole_coupling_size_MHz": 8.56, "highest_NQR_line_MHz": 2.56}, "O2": {"Vzz_1e21_V_per_m2": 14.9, "asymmetry": 0.34, "isotope": "17O", "quadrupole_coupling_size_MHz": 9.23, "highest_NQR_line_MHz": 2.71}, "O3": {"Vzz_1e21_V_per_m2": 11.2, "asymmetry": 0.77, "isotope": "17O", "quadrupole_coupling_size_MHz": 6.96, "highest_NQR_line_MHz": 1.91}, "O4": {"Vzz_1e21_V_per_m2": 12.2, "asymmetry": 0.54, "isotope": "17O", "quadrupole_coupling_size_MHz": 7.56, "highest_NQR_line_MHz": 2.16}, "O5": {"Vzz_1e21_V_per_m2": 13.0, "asymmetry": 0.26, "isotope": "17O", "quadrupole_coupling_size_MHz": 8.07, "highest_NQR_line_MHz": 2.39}, "O6": {"Vzz_1e21_V_per_m2": 14.7, "asymmetry": 0.35, "isotope": "17O", "quadrupole_coupling_size_MHz": 9.11, "highest_NQR_line_MHz": 2.67}, "O7": {"Vzz_1e21_V_per_m2": 9.6, "asymmetry": 0.39, "isotope": "17O", "quadrupole_coupling_size_MHz": 5.94, "highest_NQR_line_MHz": 1.73}, "O8": {"Vzz_1e21_V_per_m2": 12.6, "asymmetry": 0.3, "isotope": "17O", "quadrupole_coupling_size_MHz": 7.81, "highest_NQR_line_MHz": 2.3}}}, "ground_state": {"method": "r²SCAN+U", "program": "dft", "energy_above_hull_meV_per_atom": 37, "magnetic_order": "antiferromagnetic"}, "notes_on_the_results": {"notes": ["By Löwdin's projections, As1's p orbital along the axis of Vzz holds 0.66 electrons, and the two across it 0.67 each on average; As2's p orbital along the axis of Vzz holds 0.67 electrons, and the two across it 0.66 each on average. These counts move charge from anions to cations, so they compare only between sites with like neighbours, and to about 0.03 electron. In our tests an imbalance of under 0.2 electron followed the gradient poorly.", "Where the asymmetry is near 1, Vzz's sign and axis say little.", "The remaining notes are on the crystal's structure and ground state.", "The electrons with a U may settle in several states, and this is the lowest that a search found in this cell."]}, "run_times": {"this_property": ["r²SCAN+U single point with electric field gradients (104 atoms, 36 k-points, spin-polarised): 34 min on 16 vCPUs (Intel Xeon).", "r²SCAN+U single point (104 atoms, 36 k-points, spin-polarised): 5.0 min on 32 vCPUs (AMD EPYC).", "Together these used 12 vCPU-hours."]}}